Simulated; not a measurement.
{"material": "amorphous SiO₂/largely crystalline HfO₂ with an oxide layer of 75% La and 25% Ba", "family": "dipole layers between amorphous silica and largely crystalline hafnia", "design": {"dopant": "La", "codopant": "Ba", "share": 25}, "added_cations_1e14_per_cm2": {"Ba": 1.81, "La": 5.44}, "method": "Learned potentials made this structure. NEP89 quenched the two films, and PET-MAD relaxed them, and then, with every mass set to 25 u, melted the middle of the stack at 5000 K, held it at 3200 K for 4.5 ps, cooled it to 1400 K in 9 ps and then to 100 K, and relaxed it. r²SCAN at 500 eV (PAW, Γ point, dipole correction) then relaxed it for up to 12 steps, towards 0.12 eV/Å. Atoms tagged 0 stayed where the potentials put them, and those tagged 2 moved as one body. The undoped stacks' and crystalline oxides' values were calculated beforehand in the DFT code, with the same PAW files. A threshold shift is the vacuum step of a blank, which is the same stack with a layer of HfO₂, less this stack's.", "check_against_measurements": "This method missed its check: for six elements, differences between mean shifts were 0.32 V off, where 0.25 was allowed and predicting no change gives 0.44. That supports a large change's direction, and not its size. The other quantities are unchecked. No measured shift was compared for Ba.", "limits": "There is no silicon channel, gate metal or fixed charge, and the layer was put at the interface by hand. The potentials have no explicit long-range electrostatics. PET-MAD's energies favour large dipoles more than r²SCAN's do, so it probably exaggerates differences between layers. The slab's free faces can set its gap. The melt's height is fixed by an assumed volume for each oxide, which the added thickness mostly repeats.", "note": "This is one small glass. Its step scatters from glass to glass by 0.6 to 1.2 V, depending on the layer, so only the mean of many is a prediction. A state's shares are as the DFT code divides it among the atoms, and another division would give other shares.", "zero_of_the_shifts": "The blank only adds HfO₂ to HfO₂, which should shift nothing, yet its vacuum step lies 0.26 ± 0.05 V from that of the stack with no layer, for an unknown cause. So the zero of these shifts is unsure by about that much, and those from the blank were mostly more negative than the measured ones.", "threshold_shift_of_all_cells_V": {"mean": -0.888, "standard_error": 0.074, "cells": 128, "mean_from_the_stack_with_no_layer": -0.624}, "r2SCAN": {"vacuum_step_hafnia_less_silica_eV": 0.394, "slab_gap_eV": 2.134, "highest_filled_state_shares": {"O": 0.95, "Si": 0.0, "Hf": 0.04, "La": 0.01, "Ba": 0.0}, "lowest_empty_state_shares": {"O": 0.53, "Si": 0.45, "Hf": 0.0, "La": 0.0, "Ba": 0.02}, "threshold_shift_V": -1.776, "largest_force_left_eV_per_angstrom": 0.103, "dopants": {"Ba": {"effective_coordination_number": 6.19, "oxygen_bond_angstrom": 2.758, "share_of_its_oxygens_on_Si": 1.0, "share_of_its_oxygens_on_Hf": 0.0}, "La": {"effective_coordination_number": 5.69, "oxygen_bond_angstrom": 2.444, "share_of_its_oxygens_on_Si": 0.44, "share_of_its_oxygens_on_Hf": 0.59}}, "Si_O_Si_bridges": 40, "oxygens_on_one_Si": 15, "O_O_bonds": 0}, "structure_from_the_learned_potentials": {"cell_angstrom": [10.5, 10.5, 30.0], "elements": "O O O O O O O O Si O Si O O O Si O Si O O Si O Si O O Si Si Si O O O Si O O O Si O Si O O O Si O O O O O O O O Si Si Si Si O Si O O O O Si O O Si O Si O Si O O O Si Si Hf O O Hf Hf O O O O Hf O O O O O Hf O Hf O O O O Hf O O Hf O Hf O Hf O O O O O O Hf O O O O Hf Hf Hf O Hf O O Hf O O O Hf O Hf O O O Hf Hf O O Hf O Hf O O O Hf O Hf O La O La Ba La Ba O O O O La O O O O O La O La", "tags": "0010101011011011001010000001111001010101011010001010001011110011101010112121222212122121111211212112121222112222121121221121221221221121111212111111111111111111111", "positions_angstrom": [[5.346, 7.885, 5.758], [6.791, 5.822, 6.159], [6.814, 2.469, 10.006], [0.037, 2.566, 6.974], [8.434, 5.217, 10.625], [3.437, 4.273, 8.393], [9.969, 5.026, 14.317], [1.665, 0.792, 6.006], [5.174, 6.526, 15.237], [9.505, 1.951, 9.974], [1.586, 2.216, 6.768], [4.117, 5.877, 14.105], [1.716, 8.916, 11.486], [2.336, 8.826, 7.504], [7.969, 1.361, 9.668], [1.54, 3.156, 10.119], [7.77, 0.373, 6.607], [4.191, 5.452, 6.134], [7.514, 1.375, 13.343], [1.474, 7.513, 7.981], [5.473, 1.023, 11.733], [8.383, 5.905, 6.428], [7.542, 0.557, 8.202], [5.347, 9.317, 7.954], [9.937, 8.491, 6.218], [5.214, 8.133, 9.069], [2.143, 9.734, 6.143], [10.448, 3.238, 12.201], [6.698, 9.4, 12.713], [3.892, 8.285, 10.002], [1.244, 10.185, 12.447], [5.153, 6.782, 8.154], [8.458, 3.424, 8.293], [5.573, 3.671, 12.079], [2.932, 2.97, 9.208], [1.494, 5.936, 18.926], [5.375, 6.476, 6.557], [8.242, 7.404, 13.103], [8.534, 5.994, 8.053], [6.291, 5.387, 15.502], [9.028, 3.075, 6.795], [9.211, 0.759, 20.258], [1.928, 4.626, 13.341], [8.937, 9.77, 6.308], [3.057, 6.552, 11.763], [9.098, 7.178, 5.681], [3.725, 9.862, 5.702], [1.899, 6.135, 7.201], [7.819, 0.22, 10.837], [8.52, 4.809, 9.164], [7.309, 8.474, 13.925], [2.922, 4.879, 6.962], [5.168, 9.394, 6.326], [10.449, 7.977, 7.672], [3.205, 0.36, 14.779], [0.84, 8.941, 5.439], [6.501, 7.944, 9.995], [0.91, 0.861, 11.351], [1.793, 7.252, 13.925], [0.35, 2.317, 10.928], [6.382, 10.398, 5.893], [2.355, 1.893, 8.154], [2.573, 7.763, 10.774], [4.165, 2.488, 10.076], [6.895, 0.421, 12.244], [8.192, 1.866, 6.099], [5.486, 2.488, 11.02], [2.261, 3.598, 6.17], [1.557, 7.232, 9.574], [8.988, 4.465, 5.944], [2.655, 6.082, 13.347], [0.447, 3.915, 13.663], [3.943, 2.329, 24.136], [9.673, 8.913, 19.294], [2.654, 4.082, 24.506], [8.085, 9.481, 20.407], [1.277, 4.081, 23.036], [0.155, 9.332, 22.739], [7.935, 5.824, 22.545], [7.929, 9.326, 22.545], [4.434, 7.239, 16.519], [3.939, 9.329, 24.137], [7.771, 2.746, 15.67], [5.408, 5.83, 22.738], [5.094, 7.579, 24.557], [6.67, 3.996, 20.907], [2.681, 9.33, 22.553], [8.034, 2.463, 20.319], [3.925, 4.34, 19.96], [5.255, 3.794, 18.587], [9.465, 5.974, 19.226], [7.899, 7.578, 24.497], [0.641, 2.662, 14.682], [6.74, 0.601, 20.917], [1.276, 7.582, 23.038], [1.673, 9.35, 18.693], [2.648, 0.58, 24.508], [2.849, 9.222, 20.375], [1.58, 7.665, 20.969], [3.945, 5.829, 24.134], [4.02, 7.469, 20.069], [6.528, 4.081, 23.031], [2.178, 0.299, 16.107], [10.34, 7.582, 24.561], [5.095, 4.08, 24.558], [2.651, 7.582, 24.509], [4.403, 3.849, 16.855], [1.56, 4.043, 20.893], [9.188, 9.329, 24.129], [2.685, 5.833, 22.552], [0.157, 2.332, 22.74], [5.404, 9.332, 22.741], [1.52, 0.509, 20.841], [9.19, 2.33, 24.129], [5.38, 0.554, 19.289], [2.976, 8.98, 16.804], [5.091, 0.581, 24.56], [2.712, 2.212, 20.396], [7.898, 0.582, 24.494], [10.338, 0.58, 24.558], [2.738, 5.927, 20.451], [6.835, 9.607, 18.861], [7.901, 4.083, 24.507], [7.185, 7.545, 20.712], [6.521, 0.581, 23.028], [7.932, 2.338, 22.546], [0.167, 7.427, 18.247], [0.16, 5.832, 22.745], [10.342, 4.079, 24.56], [10.075, 0.651, 17.186], [1.274, 0.581, 23.036], [9.189, 5.828, 24.132], [4.024, 0.422, 20.741], [0.433, 4.2, 17.248], [6.524, 7.581, 23.028], [4.218, 9.531, 18.398], [7.918, 5.568, 20.424], [4.029, 9.529, 15.163], [9.369, 6.982, 16.823], [2.683, 2.327, 22.554], [0.139, 4.181, 19.27], [5.405, 2.332, 22.74], [0.209, 0.344, 18.945], [9.272, 4.044, 20.918], [5.81, 7.584, 18.46], [2.476, 0.187, 13.341], [2.181, 2.804, 16.616], [8.938, 8.289, 10.78], [5.823, 3.109, 14.631], [6.024, 6.191, 11.928], [5.972, 7.666, 14.382], [8.176, 9.238, 15.019], [1.356, 7.866, 16.625], [3.916, 1.792, 14.884], [9.263, 0.985, 15.049], [1.23, 2.264, 18.98], [10.444, 9.772, 13.28], [6.501, 2.205, 18.847], [3.939, 2.01, 18.771], [6.646, 5.384, 18.696], [8.704, 4.615, 16.584], [8.92, 3.214, 18.651], [10.204, 7.543, 14.725]]}, "structure_after_r2SCAN": {"cell_angstrom": [10.5, 10.5, 30.0], "elements": "O O O O O O O O Si O Si O O O Si O Si O O Si O Si O O Si Si Si O O O Si O O O Si O Si O O O Si O O O O O O O O Si Si Si Si O Si O O O O Si O O Si O Si O Si O O O Si Si Hf O O Hf Hf O O O O Hf O O O O O Hf O Hf O O O O Hf O O Hf O Hf O Hf O O O O O O Hf O O O O Hf Hf Hf O Hf O O Hf O O O Hf O Hf O O O Hf Hf O O Hf O Hf O O O Hf O Hf O La O La Ba La Ba O O O O La O O O O O La O La", "tags": "0010101011011011001010000001111001010101011010001010001011110011101010112121222212122121111211212112121222112222121121221121221221221121111212111111111111111111111", "positions_angstrom": [[5.346, 7.885, 5.758], [6.791, 5.822, 6.159], [6.844, 2.382, 10.009], [0.037, 2.566, 6.974], [8.425, 5.197, 10.626], [3.437, 4.273, 8.393], [9.96, 4.782, 14.246], [1.665, 0.792, 6.006], [5.15, 6.218, 15.012], [9.548, 1.822, 9.871], [1.586, 2.216, 6.768], [4.055, 5.635, 13.908], [1.667, 8.789, 11.38], [2.336, 8.826, 7.504], [7.996, 1.277, 9.665], [1.539, 3.121, 10.109], [7.77, 0.373, 6.607], [4.191, 5.452, 6.134], [7.418, 1.151, 13.279], [1.474, 7.513, 7.981], [5.446, 0.817, 11.574], [8.383, 5.905, 6.428], [7.542, 0.557, 8.202], [5.347, 9.317, 7.954], [9.937, 8.491, 6.218], [5.214, 8.133, 9.069], [2.143, 9.734, 6.143], [10.344, 3.096, 12.1], [6.679, 9.185, 12.59], [3.862, 8.241, 9.958], [1.187, 10.042, 12.341], [5.153, 6.782, 8.154], [8.458, 3.424, 8.293], [5.555, 3.47, 12.073], [2.932, 2.97, 9.208], [1.61, 5.275, 18.692], [5.375, 6.476, 6.557], [8.218, 7.183, 12.98], [8.534, 5.994, 8.053], [6.272, 5.097, 15.263], [9.028, 3.075, 6.795], [9.263, 0.114, 20.021], [1.881, 4.401, 13.166], [8.937, 9.77, 6.308], [3.046, 6.369, 11.608], [9.098, 7.178, 5.681], [3.725, 9.862, 5.702], [1.899, 6.135, 7.201], [7.852, 0.112, 10.798], [8.52, 4.809, 9.164], [7.26, 8.228, 13.793], [2.922, 4.879, 6.962], [5.168, 9.394, 6.326], [10.449, 7.977, 7.672], [3.218, -0.028, 14.676], [0.84, 8.941, 5.439], [6.5, 7.927, 9.978], [0.964, 0.771, 11.272], [1.697, 7.033, 13.684], [0.359, 2.209, 10.859], [6.382, 10.398, 5.893], [2.355, 1.893, 8.154], [2.568, 7.65, 10.72], [4.185, 2.442, 10.014], [6.848, 0.213, 12.146], [8.192, 1.866, 6.099], [5.486, 2.33, 10.974], [2.261, 3.598, 6.17], [1.542, 7.132, 9.534], [8.988, 4.465, 5.944], [2.596, 5.86, 13.165], [0.423, 3.679, 13.564], [4.007, 1.661, 23.887], [9.766, 8.286, 19.14], [2.718, 3.414, 24.257], [8.14, 8.823, 20.166], [1.342, 3.413, 22.787], [0.22, 8.663, 22.49], [7.999, 5.156, 22.296], [7.994, 8.658, 22.296], [4.401, 6.831, 16.322], [4.004, 8.661, 23.888], [7.747, 2.412, 15.613], [5.473, 5.162, 22.489], [5.158, 6.911, 24.308], [6.729, 3.349, 20.628], [2.746, 8.661, 22.304], [8.108, 1.805, 20.081], [4.039, 3.738, 19.759], [5.389, 3.166, 18.434], [9.567, 5.347, 19.002], [7.964, 6.91, 24.248], [0.65, 2.373, 14.5], [6.798, -0.058, 20.676], [1.341, 6.914, 22.789], [1.716, 8.726, 18.472], [2.713, -0.089, 24.259], [2.907, 8.589, 20.152], [1.623, 7.015, 20.701], [4.01, 5.161, 23.885], [4.086, 6.842, 19.866], [6.593, 3.412, 22.782], [2.22, -0.121, 16.013], [10.404, 6.914, 24.312], [5.16, 3.412, 24.31], [2.716, 6.914, 24.26], [4.526, 3.39, 16.716], [1.646, 3.383, 20.654], [9.252, 8.661, 23.88], [2.749, 5.165, 22.304], [0.222, 1.663, 22.491], [5.468, 8.663, 22.492], [1.577, -0.139, 20.596], [9.254, 1.662, 23.88], [5.451, -0.081, 19.065], [2.996, 8.486, 16.618], [5.156, -0.088, 24.312], [2.773, 1.552, 20.158], [7.962, -0.086, 24.245], [10.402, -0.088, 24.309], [2.827, 5.279, 20.228], [6.888, 8.948, 18.62], [7.965, 3.414, 24.258], [7.25, 6.885, 20.462], [6.585, -0.087, 22.78], [7.996, 1.67, 22.297], [0.307, 6.839, 18.111], [0.225, 5.164, 22.496], [10.407, 3.41, 24.311], [10.038, -0.078, 16.972], [1.339, -0.087, 22.787], [9.254, 5.16, 23.883], [4.086, -0.206, 20.519], [0.455, 3.653, 17.053], [6.588, 6.913, 22.779], [4.24, 8.928, 18.213], [8.008, 4.921, 20.186], [4.029, 9.117, 14.962], [9.415, 6.582, 16.72], [2.748, 1.659, 22.305], [0.211, 3.546, 19.073], [5.47, 1.663, 22.491], [0.252, -0.278, 18.713], [9.348, 3.401, 20.708], [5.828, 6.944, 18.261], [2.416, -0.077, 13.277], [2.278, 2.387, 16.448], [8.998, 8.198, 10.805], [5.822, 2.793, 14.538], [6.014, 5.986, 11.8], [5.919, 7.393, 14.18], [8.092, 8.963, 14.925], [1.434, 7.286, 16.438], [3.954, 1.391, 14.78], [9.199, 0.678, 14.977], [1.298, 1.631, 18.723], [10.328, 9.616, 13.071], [6.598, 1.536, 18.608], [4.035, 1.42, 18.561], [6.782, 4.769, 18.432], [8.729, 4.249, 16.507], [8.991, 2.597, 18.444], [10.155, 7.258, 14.658]]}, "run_times": ["melt and quench of 2 cells with the learned potential PET-MAD, 64 runs (163 atoms): 2,052 to 6,384 s each on 4 vCPUs (AMD EPYC, Intel Xeon).", "r²SCAN relaxation, 128 runs (163 atoms): 150 to 1,364 s each on 16 vCPUs (AMD EPYC, Intel Xeon).", "HSE06 single point, 4 runs (163 atoms): 572 to 714 s each on 16 vCPUs (AMD EPYC)."]}